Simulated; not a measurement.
{"formula": "Cs2TeBr6", "space_group": "Fm-3m", "property": "relaxed structure and ground state", "method": {"name": "LDA", "program": "dft", "in_general": "The crystal is relaxed with density functional theory in a plane-wave PAW code, using LDA, the local density approximation, with spin. DFT starts from a learned potential's guess (PET-MAD or PET-OMat) where that lies near the starting structure, and from the starting structure too where the guess goes far. A few collinear magnetic orders are tried wherever a moment survives, and the relaxation keeps the starting symmetry unless such an order lowers it. All this is at 0 K, for perfectly ordered crystals, without zero-point energy, spin–orbit coupling, a Hubbard U or long-range dispersion forces.", "caveats": ["Its PAW files were made for PBE, and in tests two programs' LDA formation energies typically differed by 0.01 eV per atom, and by 0.02 in oxides."]}, "structure": {"cell": {"a": 10.568}, "sites": [["Cs", "8c", 0.25, 0.25, 0.25], ["Te", "4a", 0, 0, 0], ["Br", "24e", 0.2545, 0, 0]], "relaxed_in": "LDA", "starting_structure": "a measured one from the Crystallography Open Database", "before_relaxation": {"space_group": "Fm-3m", "cell": {"a": 10.873}, "sites": [["Cs", "8c", 0.25, 0.25, 0.25], ["Te", "4a", 0, 0, 0], ["Br", "24e", 0.2486, 0, 0]]}}, "values": {"volume_Å3_per_atom": 32.79, "density_g_per_cm3": 4.91, "formation_energy_eV_per_atom": -1.113, "band_gap_eV": 1.66, "least_direct_gap_eV": 2.03, "magnetic_order": "none"}, "measured": ["Measured at an unlisted temperature: a = 10.873 Å (Zeitschrift für Naturforschung B 42, 1273, 1987; COD 7222860). The relaxed volume is 8.2% smaller. In the measured cell, the relaxed fractional coordinates put every atom within 0.07 Å of its measured place."], "notes_on_the_results": {"notes": ["Relaxed Cs₂TeBr₆: space group Fm-3m, 9 atoms in the primitive cell, 32.79 Å³ per atom, 4.91 g/cm³", "Neighbours: Cs has 12 Br at 3.74 Å [CsBr₁₂ cuboctahedron]. Te has 6 Br at 2.69 Å [TeBr₆ octahedron]. Br has 1 Te at 2.69 Å and 4 Cs at 3.74 Å.", "Formation energy: −1.113 eV per atom, from bcc Cs (space group Im-3m), trigonal Te (space group P3_121) and solid Br₂ (space group Cmce).", "Magnetism: no moments survive from a start with parallel spins.", "Band gap (LDA): 1.66 eV, indirect, from W to L. The least direct gap is 2.03 eV, at L."]}, "run_times": {"this_calculation": ["LDA single point, 2 runs (9 atoms): 3 s (5×5×5 k-mesh) and 10 s (3×3×3 k-mesh, spin-polarised) on 4 vCPUs (Intel Xeon).", "LDA relaxation (9 atoms, 3×3×3 k-mesh, 8 steps): 15 s on 4 vCPUs (Intel Xeon).", "LDA single point with band energies, 2 runs (9 atoms, 3×3×3 k-mesh): 8 s (bands at 13 k-points) and 12 s (bands at 22 k-points) on 4 vCPUs (Intel Xeon).", "Together these used 3.2 vCPU-minutes."]}}